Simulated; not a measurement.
{"property": "adsorption energy", "adsorbate": "GeI4", "adsorbate_name": "germanium tetraiodide", "adsorbate_formula": "GeI4", "surface": "bare Cu(111)", "series": ["Adsorption of compounds of Ge on bare Cu(111), changing the ligands", "Adsorption of the compounds MI4 on bare Cu(111), changing the central atom M"], "definition": "The energy of the slab with one adsorbate, less those of the relaxed clean slab and the free adsorbate, so that a negative one means binding. It has no zero-point, thermal or spin–orbit term.", "method": "Plane-wave PAW DFT, with a dipole correction and Gaussian smearing of 0.2 eV, extrapolated to none. r²SCAN+rVV10 relaxed the slabs at a cutoff of 570 eV with a shifted 2×2 mesh, and their energies are single points with a shifted 4×4 mesh. rev-vdW-DF2 and vdW-DF2 each relaxed the lowest structure and its references again, with no search of its own (so a looser form may be lower in it) and with the slab scaled to its own lattice, at 510 eV (570 for vdW-DF2). The free adsorbate is in a box, at Γ with 0.01 eV of smearing. The DFT code's cutoffs are the middle of a smooth edge, and its single points have its search for lower electronic states. The slab's runs have no spin.", "slab": "The slab was cut from the bulk crystal, with 4 atomic layers. The lowest 2 are held at the bulk's places. Its cell has 64 Cu, and one adsorbate on one side, which is 1.14 per nm².", "search": "The learned potential PET-MAD with D3 and another learned potential proposed poses from 208 starts and 48 further moves. DFT took a few steps in 8 trials, and went on to relax 5. The search was for the whole molecule, and didn't look for its reactions, whose products may lie much lower. Starts were put in contact, so a barrier may lie between the gas and a structure here.", "known_errors": "Against 21 measured energies of atoms, CH₃, CO and NO on late transition metals, most at a higher coverage than ours, r²SCAN+rVV10 failed our check. It missed them by 0.55 eV on average (23% of their mean), always binding too strongly, and changes between like cases by 0.14 eV (38%). The other methods' errors in the energies were 20% in rev-vdW-DF2, 8% in vdW-DF2 and 8% in RPBE. For CO and NO alone r²SCAN+rVV10's error was 51%, and it put CO on another site on 4 of 5 metals where it is measured on top. None of those adsorbates had Ge. Against the RPA on its own structures, on Cu, Ru, Mo and TiN, r²SCAN+rVV10 bound molecules more strongly by 0.42 eV on average (44%, in 38 cases), and atoms and radicals by 0.45 eV (12%, in 17). rev-vdW-DF2 did so by 21% and 13%. In 70 random cases, two searches that were at least as thorough as this one differed by over 0.05 eV in five (by up to 1.2 eV, or about 50%), and in a sixth only one of them found a minimum with the molecule whole. So a lower structure is missed in a few per cent or more. In 25 cases, 1.3 to 2 times the area moved the energy by 0.02 eV on average (1%), and 0.19 at most. On ten metallic faces two more held layers moved CO's and O's energies by 0.06 eV on average (2%), and by 0.13 at most.", "outcome": "No start stayed whole when DFT relaxed it, even one that began with no bond to the surface, so there is no value for the whole adsorbate. The rest is for the lowest product of those starts or of the same at other sites, which needn't be the lowest that there is.", "energy_of_that_product_eV": {"r²SCAN+rVV10": -5.39, "rev-vdW-DF2": -4.67, "vdW-DF2": -3.11}, "agreement": "The 3 functionals agree on the sign. They span 2.28 eV, or 42% of r²SCAN+rVV10's value.", "in_r²SCAN+rVV10": {"geometry": {"about": "A bond here is a distance within 0.4 Å of the sum of two covalent radii, or 0.3 Å with H.", "binding": "It is split into GeI (bonded to the surface's Cu) and 3 × I (bonded to the surface's Cu). Within the adsorbate 3 Ge–I bonds opened.", "bonds_to_the_surface": {"adsorbate Ge (which had bonds to 4 I) to surface Cu": {"ang": [2.37, 2.4, 2.68], "bond_index_ICOBI": [0.48, 0.42, 0.23]}, "adsorbate I (which had bonds to 1 Ge) to surface Cu": {"ang": [2.62, 2.63, 2.65, 2.67, 2.67, 2.68, 2.69, 2.71, 2.73, 2.73, 2.75, 2.82], "bond_index_ICOBI": [0.2, 0.19, 0.19, 0.19, 0.18, 0.18, 0.18, 0.14, 0.15, 0.15, 0.12, 0.13]}}, "height_of_its_lowest_Ge_over_the_outermost_Cu_ang": 1.92, "its_most_changed_bonds_free_and_adsorbed_ang": {"Ge–I": [[2.512, 3.0]]}, "largest_move_in_the_slab_but_for_H_ang": {"Cu": 0.08}, "shortest_distance_to_its_periodic_images_ang": 3.89}, "rVV10's_term_within_the_whole_eV": -1.15, "bader_charges_e": {"net_on_the_adsorbate's_atoms": -0.93, "at_its_closest_bonds_before_and_after": {"adsorbate I (which had bonds to 1 Ge)": [-0.25, -0.31], "adsorbate Ge (which had bonds to 4 I)": [0.99, 0.29], "surface Cu": [-0.03, -0.11]}}, "dipole_of_the_free_adsorbate_debye": 0.01, "work_function_clean_and_covered_eV": [4.93, 4.67], "d_band_centre_of_the_clean_site_from_the_fermi_level_eV": {"Cu": -2.6}, "other_relaxed_structures": [{"binding": "It is split into GeI2 (bonded to the surface's Cu) and 2 × I (bonded to the surface's Cu). Within the adsorbate 2 Ge–I bonds opened.", "energy_from_the_same_zero_eV": -5.39}], "structure": {"about": "In Å, from the slab's nearest atom, with z along the outward normal.", "cell_ang": [[10.07, 0.0, 0.0], [-5.035, 8.721, 0.0], [0.0, 0.0, 27.0]], "adsorbate": ["Ge -0.87 -0.95 1.99", "I 3.83 -0.68 2.31", "I -2.60 1.47 2.40", "I 0.97 -3.65 2.37", "I -3.80 -5.08 2.31"], "nearest_atoms_of_the_slab": ["Cu 0.00 0.00 0.00", "Cu -1.36 -2.21 0.01", "Cu 5.00 -0.01 0.07", "Cu -0.08 -4.39 0.08", "Cu -2.56 -4.37 0.08", "Cu -3.83 -6.57 0.10", "Cu -5.11 -4.37 0.09", "Cu -2.56 -0.05 0.11", "Cu 2.46 0.00 0.10", "Cu 3.73 -2.20 0.10", "Cu 1.18 -2.18 0.10", "Cu -3.84 2.17 0.07", "Cu -1.31 2.16 0.09", "Cu 2.45 -4.37 0.08", "Cu 6.25 -2.20 0.03", "Cu 3.73 2.16 0.01"]}}, "as_the_other_functionals_relaxed_it": {"rev-vdW-DF2": {"lattice_longer_by_percent": 1.3, "bond_from_its_Ge_to_Cu_ang": 2.41}, "vdW-DF2": {"lattice_longer_by_percent": 5.4, "bond_from_its_Ge_to_Cu_ang": 2.49}}, "orbital_levels_from_the_vacuum_eV": {"about": "An empty level within 1.2 eV of the vacuum is left out.", "r²SCAN+rVV10": {"free_adsorbate": {"highest_filled": -6.95, "lowest_empty": -4.21}}}, "runs_below": "They are those on the slab with its adsorbate, and any that ran out of memory. The references' had like inputs, and are left out with their warnings. The first steps were stopped after six on purpose, which the DFT code can call a failure.", "run_times": ["relaxations with a learned potential, and not DFT (69 atoms): 34 s on one shared H100.", "search for poses with the learned potential PET-MAD-S 1.6.0 and D3 (69 atoms): 1,204 s on 16 vCPUs (AMD EPYC).", "r²SCAN+rVV10 first steps from several poses in the DFT code, 3 runs (69 atoms): 158 to 856 s each on 8 vCPUs (AMD EPYC, Intel Xeon).", "r²SCAN+rVV10 relaxation, 2 runs (69 atoms): 988 to 1,000 s each on 8 vCPUs (AMD EPYC).", "r²SCAN+rVV10 single point, 3 runs (69 atoms): 323 to 725 s each on 16 vCPUs (AMD EPYC, Intel Xeon).", "rev-vdW-DF2 relaxation (69 atoms): 138 s on 8 vCPUs (Intel Xeon).", "rev-vdW-DF2 single point (69 atoms): 73 s on 16 vCPUs (AMD EPYC).", "vdW-DF2 relaxation (69 atoms): 416 s on 8 vCPUs (AMD EPYC).", "vdW-DF2 single point (69 atoms): 114 s on 16 vCPUs (AMD EPYC)."]}